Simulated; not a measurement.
{"formula": "MnInSn2S5", "space_group": "P2_1", "property": "refractive index and optical absorption", "method": {"name": "r²SCAN+rVV10 by independent particles, moved to HSE06's gap, without excitons, local fields, phonons or spin–orbit coupling", "program": "dft", "known_error": "We have no test on magnets, and in our tests on 54 other crystals with direct gaps over 1.2 eV, it missed the refractive index measured below the gap by 3% on average."}, "notes": ["In a magnet one shift for all transitions is crude, and those within an ion's own shell, which colour many such crystals, are missing.", "HSE06 can hold up moments and open a false gap in a compound that is really a metal, as many with one d electron or a mixed valence are.", "The onsets share the error of HSE06's gap. In our tests on 44 magnetic insulators of 3d metals, HSE06 missed the measured gap, mostly an edge of absorption, by 0.7 eV on average, and was usually too wide.", "The remaining notes are on the crystal's structure and ground state.", "Without a U, the gap in r²SCAN+rVV10 of a compound with moments on an open d shell can be several times too narrow.", "r²SCAN+rVV10 can choose the wrong magnetic order, or give one to a crystal that really has none."], "caution": "Some of these results are doubtful; see the notes after them.", "structure": {"cell": {"a": 3.763, "b": 13.589, "c": 8.516, "beta": 96.21}, "sites": [["Mn", "2a", 0.201, 0, 0.3165], ["In", "2a", 0.3214, 0.3311, 0.8965], ["Sn", "2a", 0.0934, 0.668, 0.8284], ["Sn", "2a", 0.1866, 0.5224, 0.3141], ["S", "2a", 0.1755, 0.6956, 0.1278], ["S", "2a", 0.1793, 0.9589, 0.0509], ["S", "2a", 0.2733, 0.1103, 0.5274], ["S", "2a", 0.2946, 0.4037, 0.6096], ["S", "2a", 0.4183, 0.2895, 0.2078]], "relaxed_in": "r²SCAN+rVV10", "starting_structure": "a calculated one from the Alexandria database"}, "values": {"refractive_index_at_long_wavelengths": 3.15, "electronic_permittivity": 9.92, "refractive_index_at_589_nm": 3.21, "refractive_index_at_589_nm_by_polarisation": {"at 17° from c": 3.15, "at 11° from a": 3.23, "along b": 3.26}, "birefringence_at_long_wavelengths": 0.222, "birefringence_at_589_nm": 0.11, "abbe_number": null, "onset_of_direct_absorption_at_1_per_μm_eV": 0.83, "onset_above_band_gap_eV": 0.26, "onset_of_direct_absorption_at_10_per_μm_eV": 1.36, "direct_absorption_at_589_nm_per_μm": 7.6, "efficiency_of_an_ideal_solar_cell_0.5_μm_thick_by_direct_absorption_percent": 15.4}, "ground_state": {"method": "r²SCAN+rVV10", "program": "dft", "energy_above_hull_meV_per_atom": 111, "magnetic_order": "antiferromagnetic"}, "notes_on_the_results": {"notes": ["Every transition is moved up by 0.23 eV, which makes the least direct gap 0.66 eV, as in HSE06. The band gap in HSE06 is 0.58 eV, and without phonons nothing is absorbed between the two.", "The transition across r²SCAN+rVV10's least direct gap is weak: its Kane energy 2|p|²/m is 0.03 eV, as a mean over polarisations. The first transition at that point whose mean Kane energy is 1 eV or more lies 2.30 eV higher.", "Some polarisation reaches 1 per μm at 0.81 eV, and at 0.97 eV all of them do, a spread of 0.16 eV. The first polarisation lies along b and the last at 15° from c, 90° apart.", "Up to 8 eV, the mean ε₂, smoothed by 0.1 eV, has peaks of 4.5 at 1.4 eV and 10 at 4.7 eV.", "Light of 589 nm lies above the direct gap, so the index there is the real part of a complex one, which we haven't tested and which can change fast with the wavelength. The mean index rises by 0.3778 from 656 to 486 nm, for an Abbe number of 5.9, which doesn't count, since the crystal absorbs at or near those wavelengths.", "Sunlight (AM1.5G) offers 63.4 mA/cm² above the band gap of 0.58 eV, of which a film 500 nm thick on a mirror, with no reflection at its front, absorbs 54.6 by direct transitions. With only the radiative loss of a perfect absorber with that gap, a film's efficiency would be 15.4%.", "The remaining notes are on the crystal's structure and ground state.", "The crystal's relaxation began in space group Cmc2_1 with 18 atoms in the primitive cell, and didn't keep that symmetry.", "Against the structure on which the magnetic orders were first compared, the lowest one's relaxation strains the crystal by up to 6.0% and shifts atoms by up to 0.90 Å."]}, "run_times": {"this_property": ["HSE06 single point with band energies, 2 runs (36 atoms, 8 k-points, bands at 6 k-points, spin-polarised): 2.0 to 2.2 min each on 32 vCPUs (AMD EPYC).", "PBEsol+U single point, 2 runs (36 atoms, 4 k-points, spin-polarised): 16 to 25 s each on 4 vCPUs (AMD EPYC).", "PBEsol+U search for the lowest filling of the orbitals (36 atoms, 4 k-points, spin-polarised, light settings): 28 s on 4 vCPUs (AMD EPYC).", "r²SCAN+rVV10 single point with independent-particle optics (36 atoms, 120 k-points, 60-point k-mesh for the optics, 350 bands, k·p interpolation between the k-points, spin-polarised): 6.5 min on 16 vCPUs (AMD EPYC).", "r²SCAN+rVV10 single point with independent-particle optics (36 atoms, 120 k-points, 1 k-point for the optics, 65 empty bands, spin-polarised): 8.9 min on 16 vCPUs (AMD EPYC).", "Together these used 6.4 vCPU-hours."]}}